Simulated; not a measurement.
{"formula": "CaC2O2N2", "space_group": "R3c", "property": "Bader charges", "method": {"name": "r²SCAN, with Bader's analysis of the density", "program": "our DFT code", "known_error": "In our tests on over 100 crystals, our DFT code's and VASP's mean charges of an element differed by 0.01 e in the median, and by about 0.3 e at most, in perchlorates, where our DFT code's match a calculation with all the electrons."}, "notes": ["A Bader charge is not an oxidation state: in a salt it's usually smaller, and in an alloy it also counts how the atoms share the space.", "Our own script averages the atoms' charges, and gives any maximum of the density on a bond between two like atoms of a non-metal or metalloid to those atoms.", "The remaining notes are on the crystal's structure and ground state.", "The gap in r²SCAN is typically 20 to 30% too narrow, by our tests."], "values": {"mean_charges_e": {"Ca": 1.66, "C": 1.86, "O": -1.33, "N": -1.36}, "mean_basin_volumes_Å3": {"Ca": 12.6, "C": 3.9, "O": 15.0, "N": 13.2}}, "structure": {"cell": {"a": 11.503, "c": 12.074}, "sites": [["Ca", "18b", 0.0063, 0.3585, 0], ["C", "18b", 0.122, 0.0158, 0.1428], ["C", "18b", 0.1307, 0.0441, 0.883], ["O", "18b", 0.1261, 0.4242, 0.8152], ["O", "18b", 0.1663, 0.4086, 0.5448], ["N", "18b", 0.0165, 0.1263, 0.6417], ["N", "18b", 0.0461, 0.1353, 0.3842]], "relaxed_in": "r²SCAN", "starting_structure": "a calculated one from the Materials Project"}, "ground_state": {"method": "r²SCAN", "program": "our DFT code", "energy_above_hull_meV_per_atom": 6, "magnetic_order": "none"}, "run_times": {"this_property": ["Our DFT code, r²SCAN single point with Bader charges (42 atoms, 108 k-points): 24 s on 16 vCPUs (AMD EPYC)."]}}